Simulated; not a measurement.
{"formula": "NbGe2", "space_group": "P6_222", "property": "core-level shift in X-ray photoemission", "of": {"line": "Nb 3d", "reference": "niobium, in space group 229"}, "method": {"name": "r²SCAN without spin–orbit coupling, with a core electron lifted to the Fermi level on one atom in a supercell of 54 atoms, and the valence electrons relaxed (ΔSCF). Our own script subtracts the reference crystal's result", "program": "VASP 6.6.1", "known_error": "In our tests on 43 lines of metals it missed the measured shifts by 0.3 eV on average, and Pd's and Pt's in intermetallics were about 0.6 too high."}, "notes": ["A positive shift is a higher binding energy than the reference's. The initial-state part is from the level's depth in the ground state, and the screening part is positive where the hole is screened less well than in the reference. Satellites, vibrations and surfaces are left out.", "The level's depth is from the crystal's own cell, and the screening part from two runs of the supercell with the same settings, with the hole and without. There the hole's atom is a species of its own, and the others may have softer PAW files.", "The reference was calculated at its measured structure."], "structure": {"cell": {"a": 4.979, "c": 6.776}, "sites": [["Nb", "3c", 0.5, 0, 0], ["Ge", "6i", 0.1633, 0.3266, 0]], "relaxed_in": "r²SCAN", "starting_structure": "a calculated one from the Materials Project"}, "values": {"binding_energy_from_the_fermi_level_eV": 203.23, "binding_energy_shift_eV": 0.93, "initial_state_part_eV": 1.02, "screening_part_eV": -0.09, "counted_from": "the Fermi level", "reference_counted_from": "the Fermi level"}, "ground_state": {"method": "r²SCAN", "program": "our DFT code", "energy_above_hull_meV_per_atom": 0, "magnetic_order": "none"}, "run_times": {"this_property": ["VASP, r²SCAN ground state with its core levels, 2 runs: 19 s (1 atom, 23×23×23 k-mesh) and 1.8 min (9 atoms, 800 k-points) on 16 vCPUs (AMD EPYC).", "VASP, r²SCAN ΔSCF core-level binding energy from a ground state and a core-hole run, 2 runs: 7.2 min (27 atoms, 4×4×4 k-mesh) and 22 min (54 atoms, 48 k-points) on 16 vCPUs.", "Together these used 8.2 vCPU-hours.", "Its runs, timed or not, include those on its reference."]}}